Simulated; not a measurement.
{"series": "The ions of TiEt₄₋ₙClₙ, in the gas", "what_changes": "the number of Et ligands that Cl replaces, n", "about": "These values are gathered from the members' own records, and the series may have further members that aren't given here. A pair of members is compared in the methods that have both. The methods disagree on it if two put it in opposite orders, each by more than any stated margin, and it's otherwise too close to tell if one is within that margin. Signs are counted likewise. A percentage is null where the mean size is within the margin. Agreement between methods doesn't show that they're right.", "quantities": [{"quantity": "the vertical ionisation energy, in eV", "methods_and_checks": ["Single points in PySCF, in a triple-zeta basis with diffuse functions (quadruple zeta for CCSD(T)), on ωB97X-D3(BJ) structures, with a shared spin–orbit shift and, unless the value is vertical, zero-point energy. A member may never have been made. The check that follows covers only the members that are marked as within it. On 24 measured vertical ionisation energies of transition metals' compounds (d⁰ and d¹⁰ halides and oxides, metallocenes and two carbonyls), ωB97M-V is off by a mean of 0.22 eV (2.3%), which passes the limit of 5% that was set beforehand, as do its trends."], "members": [{"member": "TiEt4", "ωB97M-V": 8.69, "PBE0-D3(BJ)": 8.33, "r²SCAN-D4": 8.1, "B2GP-PLYP-D3(BJ)": 8.59}, {"member": "TiEtCl3", "ωB97M-V": 10.16, "PBE0-D3(BJ)": 9.94, "r²SCAN-D4": 9.73, "B2GP-PLYP-D3(BJ)": 9.97, "CCSD(T)": 10.11}, {"member": "TiCl4", "note": "It's within the check.", "ωB97M-V": 11.83, "PBE0-D3(BJ)": 11.47, "r²SCAN-D4": 11.17, "B2GP-PLYP-D3(BJ)": 11.67, "CCSD(T)": 11.81}], "agreement": {"margin": 0.05, "all methods": {"on_each_member's_sign": {"agree": 3, "disagree": 0}, "on_each_pair's_order": {"agree": 3, "disagree": 0}}, "PBE0-D3(BJ) against ωB97M-V": {"on_each_member's_sign": {"agree": 3, "disagree": 0}, "on_each_pair's_order": {"agree": 3, "disagree": 0}, "mean_difference": -0.313, "mean_absolute_difference_as_percent_of_the_mean_size": 3.1, "mean_absolute_difference_in_changes_between_members_as_percent_of_their_mean_size": 4.5}, "r²SCAN-D4 against ωB97M-V": {"on_each_member's_sign": {"agree": 3, "disagree": 0}, "on_each_pair's_order": {"agree": 3, "disagree": 0}, "mean_difference": -0.56, "mean_absolute_difference_as_percent_of_the_mean_size": 5.5, "mean_absolute_difference_in_changes_between_members_as_percent_of_their_mean_size": 7.3}, "B2GP-PLYP-D3(BJ) against ωB97M-V": {"on_each_member's_sign": {"agree": 3, "disagree": 0}, "on_each_pair's_order": {"agree": 3, "disagree": 0}, "mean_difference": -0.15, "mean_absolute_difference_as_percent_of_the_mean_size": 1.5, "mean_absolute_difference_in_changes_between_members_as_percent_of_their_mean_size": 2.9}, "CCSD(T) against ωB97M-V": {"on_each_member's_sign": {"agree": 2, "disagree": 0}, "on_each_pair's_order": {"agree": 1, "disagree": 0}, "mean_difference": -0.035, "mean_absolute_difference_as_percent_of_the_mean_size": 0.3, "mean_absolute_difference_in_changes_between_members_as_percent_of_their_mean_size": 1.8}}}, {"quantity": "the adiabatic ionisation energy, in eV", "methods_and_checks": ["Single points in PySCF, in a triple-zeta basis with diffuse functions (quadruple zeta for CCSD(T)), on ωB97X-D3(BJ) structures, with a shared spin–orbit shift and, unless the value is vertical, zero-point energy. A member may never have been made. Each ion has the lowest form that any start reached. Other isomers weren't searched for, and may lie lower. The check that follows covers only the members that are marked as within it. On 23 measured adiabatic ionisation energies of transition metals' compounds (small oxides, carbonyls, Cp compounds and three monofluorides), ωB97M-V is off by a mean of 0.22 eV (2.9%), which passes the limit of 5% that was set beforehand, as do its trends."], "members": [{"member": "TiEt4", "note": "TiEt4⁺ has 2 new Ti–C contacts at a bonding distance (2.42, 2.45 Å) and 3 new Ti–H contacts at a bonding distance (2.03, 2.06, 2.14 Å). So this value isn't comparable with an intact ion's.", "ωB97M-V": 7.48, "PBE0-D3(BJ)": 7.33, "r²SCAN-D4": 7.22, "B2GP-PLYP-D3(BJ)": 7.42}, {"member": "TiEtCl3", "ωB97M-V": 9.32, "PBE0-D3(BJ)": 9.13, "r²SCAN-D4": 8.96, "B2GP-PLYP-D3(BJ)": 9.16, "CCSD(T)": 9.33}, {"member": "TiCl4", "ωB97M-V": 11.32, "PBE0-D3(BJ)": 11.15, "r²SCAN-D4": 11.11, "B2GP-PLYP-D3(BJ)": 11.29, "CCSD(T)": 11.39}], "agreement": {"margin": 0.05, "all methods": {"on_each_member's_sign": {"agree": 3, "disagree": 0}, "on_each_pair's_order": {"agree": 3, "disagree": 0}}, "PBE0-D3(BJ) against ωB97M-V": {"on_each_member's_sign": {"agree": 3, "disagree": 0}, "on_each_pair's_order": {"agree": 3, "disagree": 0}, "mean_difference": -0.17, "mean_absolute_difference_as_percent_of_the_mean_size": 1.8, "mean_absolute_difference_in_changes_between_members_as_percent_of_their_mean_size": 1.0}, "r²SCAN-D4 against ωB97M-V": {"on_each_member's_sign": {"agree": 3, "disagree": 0}, "on_each_pair's_order": {"agree": 3, "disagree": 0}, "mean_difference": -0.277, "mean_absolute_difference_as_percent_of_the_mean_size": 3.0, "mean_absolute_difference_in_changes_between_members_as_percent_of_their_mean_size": 3.9}, "B2GP-PLYP-D3(BJ) against ωB97M-V": {"on_each_member's_sign": {"agree": 3, "disagree": 0}, "on_each_pair's_order": {"agree": 3, "disagree": 0}, "mean_difference": -0.0833, "mean_absolute_difference_as_percent_of_the_mean_size": 0.9, "mean_absolute_difference_in_changes_between_members_as_percent_of_their_mean_size": 3.4}, "CCSD(T) against ωB97M-V": {"on_each_member's_sign": {"agree": 2, "disagree": 0}, "on_each_pair's_order": {"agree": 1, "disagree": 0}, "mean_difference": 0.04, "mean_absolute_difference_as_percent_of_the_mean_size": 0.4, "mean_absolute_difference_in_changes_between_members_as_percent_of_their_mean_size": 3.0}}}, {"quantity": "the adiabatic electron affinity, in eV", "methods_and_checks": ["Single points in PySCF, in a triple-zeta basis with diffuse functions (quadruple zeta for CCSD(T)), on ωB97X-D3(BJ) structures, with a shared spin–orbit shift and, unless the value is vertical, zero-point energy. A member may never have been made. Each ion has the lowest form that any start reached. Other isomers weren't searched for, and may lie lower. The check that follows covers only the members that are marked as within it. On 36 measured adiabatic electron affinities of transition metals' compounds (mostly oxides and carbonyls, with only two halides), ωB97M-V is off by a mean of 0.20 eV (9.8%), which passes the limit of 12% that was set beforehand, as do its trends."], "members": [{"member": "TiEt4", "ωB97M-V": 0.78, "PBE0-D3(BJ)": 0.62, "r²SCAN-D4": 0.4, "B2GP-PLYP-D3(BJ)": 0.5}, {"member": "TiEtCl3", "ωB97M-V": 2.39, "PBE0-D3(BJ)": 2.18, "r²SCAN-D4": 1.86, "B2GP-PLYP-D3(BJ)": 2.04, "CCSD(T)": 2.09}, {"member": "TiCl4", "note": "ωB97M-V is 0.38 eV from CCSD(T) for this value, so the main value is unsure. CCSD(T) is unsure, since its triples move it by 0.69 eV for this value.", "ωB97M-V": 3.11, "PBE0-D3(BJ)": 2.84, "r²SCAN-D4": 2.45, "B2GP-PLYP-D3(BJ)": 2.64, "CCSD(T)": 2.73}], "agreement": {"margin": 0.05, "all methods": {"on_each_member's_sign": {"agree": 3, "disagree": 0}, "on_each_pair's_order": {"agree": 3, "disagree": 0}}, "PBE0-D3(BJ) against ωB97M-V": {"on_each_member's_sign": {"agree": 3, "disagree": 0}, "on_each_pair's_order": {"agree": 3, "disagree": 0}, "mean_difference": -0.213, "mean_absolute_difference_as_percent_of_the_mean_size": 10.2, "mean_absolute_difference_in_changes_between_members_as_percent_of_their_mean_size": 4.7}, "r²SCAN-D4 against ωB97M-V": {"on_each_member's_sign": {"agree": 3, "disagree": 0}, "on_each_pair's_order": {"agree": 3, "disagree": 0}, "mean_difference": -0.523, "mean_absolute_difference_as_percent_of_the_mean_size": 25.0, "mean_absolute_difference_in_changes_between_members_as_percent_of_their_mean_size": 12.0}, "B2GP-PLYP-D3(BJ) against ωB97M-V": {"on_each_member's_sign": {"agree": 3, "disagree": 0}, "on_each_pair's_order": {"agree": 3, "disagree": 0}, "mean_difference": -0.367, "mean_absolute_difference_as_percent_of_the_mean_size": 17.5, "mean_absolute_difference_in_changes_between_members_as_percent_of_their_mean_size": 8.2}, "CCSD(T) against ωB97M-V": {"on_each_member's_sign": {"agree": 2, "disagree": 0}, "on_each_pair's_order": {"agree": 1, "disagree": 0}, "mean_difference": -0.34, "mean_absolute_difference_as_percent_of_the_mean_size": 12.4, "mean_absolute_difference_in_changes_between_members_as_percent_of_their_mean_size": 11.1}}}, {"quantity": "the peak of the total cross section for ionisation by electrons, in Å²", "methods_and_checks": ["The binary-encounter-Bethe (BEB) model, on PySCF's Hartree–Fock orbitals with its threshold moved to DFT's ionisation energy, or on G₀W₀'s levels from ωB97X-D3(BJ). Both have core potentials beyond Ne. On 1 measured peak cross section of a transition metal's compound, BEB on Hartree–Fock's levels is off by 0.30 Å² (2.0%), but that is too few to judge."], "members": [{"member": "TiEt4", "BEB on Hartree–Fock's levels": 27.2, "BEB on G₀W₀'s levels": 30.1}, {"member": "TiEtCl3", "BEB on Hartree–Fock's levels": 17.2, "BEB on G₀W₀'s levels": 19.6}, {"member": "TiCl4", "BEB on Hartree–Fock's levels": 14.7, "BEB on G₀W₀'s levels": 16.5}], "agreement": {"BEB on G₀W₀'s levels against BEB on Hartree–Fock's levels": {"on_each_member's_sign": {"agree": 3, "disagree": 0}, "on_each_pair's_order": {"agree": 3, "disagree": 0}, "mean_difference": 2.37, "mean_absolute_difference_as_percent_of_the_mean_size": 12.0, "mean_absolute_difference_in_changes_between_members_as_percent_of_their_mean_size": 8.8}}}, {"quantity": "the mean static electronic polarisability, in Å³", "methods_and_checks": ["ωB97M-V without its VV10 term, in PySCF, with all electrons in x2c-TZVPPall and diffuse functions. The polarisability is the electronic part alone, from the dipole in small static fields. The check that follows covers only the members that are marked as within it. On 16 measured polarisabilities (of hydrides, halides, three metallocenes and OsO4), ωB97M-V is off by a mean of 0.31 Å³ (3.6%), which passes the limit of 6% that was set beforehand, as do its trends."], "members": [{"member": "TiEt4", "ωB97M-V": 21.8}, {"member": "TiEtCl3", "ωB97M-V": 15.7}, {"member": "TiCl4", "ωB97M-V": 13.9}]}]}